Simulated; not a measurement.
{"formula": "EuCr2(P2O7)2", "space_group": "P-1", "property": "band gap", "method": {"name": "HSE06, without phonons or spin–orbit coupling", "program": "our DFT code", "known_error": "In our tests on three rock-salt chalcogenides of divalent europium, HSE06's gap was 1 to 1.5 eV narrower than the measured one, and we have no test on its other compounds."}, "notes": ["The least direct gap is taken within one spin.", "With divalent europium this gap depends on the code: VASP's is usually about 0.3 eV narrower than our DFT code's.", "HSE06 can hold up moments and open a false gap in a compound that is really a metal, as many with one d electron or a mixed valence are.", "HSE06 with spin–orbit coupling isn't set up here for magnets.", "Coordinates of k are in the reciprocal axes of the conventional cell.", "The remaining notes are on the crystal's structure and ground state.", "r²SCAN can make the volume of a compound of divalent Eu 5% too small.", "r²SCAN+U can choose the wrong magnetic order, or give one to a crystal that really has none."], "caution": "The crystal's structure or ground state is in some doubt; see the notes after the results.", "structure": {"cell": {"a": 4.778, "b": 7.092, "c": 7.733, "alpha": 90.39, "beta": 87.9, "gamma": 72.97}, "sites": [["Eu", "1a", 0, 0, 0], ["Cr", "1b", 0, 0, 0.5], ["Cr", "1e", 0.5, 0.5, 0], ["P", "2i", 0.0407, 0.3761, 0.2432], ["P", "2i", 0.3813, 0.2347, 0.6971], ["O", "2i", 0.0961, 0.1841, 0.337], ["O", "2i", 0.1099, 0.6464, 0.9253], ["O", "2i", 0.1774, 0.1029, 0.7039], ["O", "2i", 0.1868, 0.452, 0.6475], ["O", "2i", 0.32, 0.4299, 0.2105], ["O", "2i", 0.382, 0.8148, 0.4417], ["O", "2i", 0.4902, 0.2438, 0.8822]], "relaxed_in": "r²SCAN+U (U = 1 eV on Cr)", "starting_structure": "a guess, made by putting other elements into another crystal's structure, and relaxing or resizing it with learned potentials"}, "values": {"band_gap_eV": 1.92, "gap_type": "indirect, but nearly direct", "valence_top_at": "zone-boundary point k = (0.5, 0, 0.5)", "conduction_bottom_at": "Γ", "least_direct_gap_eV": 1.93, "least_direct_gap_at": "Γ", "band_gap_with_spin_orbit_eV": null, "sizes_of_the_largest_moments_within_atomic_spheres_μB": {"Eu": 6.79, "Cr": 2.45}}, "ground_state": {"method": "r²SCAN+U", "program": "our DFT code", "energy_above_hull_meV_per_atom": 0, "band_gap_eV": 0.0, "magnetic_order": "ferromagnetic", "kind_of_order_is_decided_in_this_method": false}, "notes_on_the_results": {"notes": ["Both edges belong to the majority spin.", "The structure was relaxed as a metal's, since r²SCAN+U leaves it no gap.", "The remaining notes are on the crystal's structure and ground state.", "The magnetic order is undecided, since the lowest states are too close to rank with confidence.", "r²SCAN puts europium's filled 4f states too high, which often closes a gap, and then makes its magnetic order unreliable. In that functional the crystal's electrons nearly fill whole bands, so the real one may well be a semiconductor."]}, "run_times": {"this_property": ["Our DFT code, HSE06 single point with band energies, 2 runs (21 atoms, 72 k-points, bands at 7 k-points, spin-polarised): 1.8 to 2.2 min each on 16 vCPUs (Intel Xeon)."]}}